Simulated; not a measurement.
{"formula": "CaLaPd5Sn2", "space_group": "P4/mmm", "property": "orbital make-up of the electronic states", "method": {"name": "r²SCAN, with Löwdin's projections of the states", "program": "our DFT code", "known_error": "In our tests on 61 crystals, our DFT code and VASP agreed within 0.05 eV on a centre and 1 point on a share nine times in ten, but another choice of orbitals often changes a share by 10 to 60% of itself, and typically moves a centre by 0.1 eV, or by 0.3 for an early metal's d and 0.7 for a metal's p."}, "notes": ["Our DFT code projects the states on free atoms' orbitals, made orthogonal by Löwdin's method, and our own script averages over energy, so counts and shares are approximate.", "A shell's centre is the mean energy of the middle 80% of its filled states, over all its element's atoms, and its marks are the means around their 10% and 90% points. Its count includes its share of the bonds, so a formally empty shell has one too.", "Energies are from the Fermi level, and states are counted down to −12 eV, or −17 for La 5d, Sn 5s and Sn 5p. A shell may have gaps between its marks, so its centre is a mean and needn't be a level. Weight in a distant band can pull a mark far out, and the centre too.", "Densities of states are of both spins, and are converged to about 5%, except beside narrow peaks and in dips. Those at the Fermi level are averaged over about 0.1 eV, so beside a steep edge they take in its tail.", "The rest of the states lies in shells that aren't named, such as most elements' outer s, or in no orbital, as between the atoms. Most metals' empty p shells aren't projected on, so their neighbours' counts and shares take in part of that weight.", "The empty d shell of Ca is projected on for the shares, and not for the counts.", "The d shells of Ca and La are wide enough to take in part of the neighbours' states, so their weight in the filled states and at the Fermi level can be too high.", "The f shell of La is empty in the free atom, so its count is mixed in from other states, and its weight in the filled states and at the Fermi level depends much on the projection.", "These states are calculated without spin–orbit coupling, which would split Sn 5p."], "structure": {"cell": {"a": 4.466, "c": 9.433}, "sites": [["Ca", "1a", 0, 0, 0], ["La", "1b", 0, 0, 0.5], ["Pd", "1d", 0.5, 0.5, 0.5], ["Pd", "4i", 0, 0.5, 0.2926], ["Sn", "2h", 0.5, 0.5, 0.1503]], "relaxed_in": "r²SCAN", "starting_structure": "a calculated one from the Alexandria database"}, "values": {"filled_shells": {"La 5d": {"electrons_per_atom": 2.1, "centre_eV": -3.0, "lower_mark_eV": -4.6, "upper_mark_eV": -0.6}, "La 4f": {"electrons_per_atom": 0.2, "centre_eV": -2.68, "lower_mark_eV": -4.0, "upper_mark_eV": -0.8}, "Pd 4d": {"electrons_per_atom": 9.3, "centre_eV": -3.07, "lower_mark_eV": -4.4, "upper_mark_eV": -1.8}, "Sn 5s": {"electrons_per_atom": 1.4, "centre_eV": -8.11, "lower_mark_eV": -9.5, "upper_mark_eV": -3.2}, "Sn 5p": {"electrons_per_atom": 3.1, "centre_eV": -3.05, "lower_mark_eV": -5.5, "upper_mark_eV": -0.5}}, "states_at_the_fermi_level_per_eV_per_atom": 0.4, "mean_states_per_eV_per_atom_in_ranges_from_the_fermi_level": {"−1.5 to 0 eV": 0.39, "−0.3 to 0 eV": 0.4, "0 to 0.3 eV": 0.41, "0 to 1.5 eV": 0.36}, "shares_at_the_fermi_level_percent": {"Sn 5p": 32, "Pd 4d": 23, "Ca 3d": 11, "La 5d": 9, "Sn 5s": 2, "La 4f": 1, "the rest": 22}, "states_at_the_fermi_level_per_eV_per_atom_of_its_element": {"Ca 3d": 0.39, "La 5d": 0.31, "La 4f": 0.044, "Pd 4d": 0.16, "Sn 5s": 0.037, "Sn 5p": 0.57}}, "ground_state": {"method": "r²SCAN", "program": "our DFT code", "energy_above_hull_meV_per_atom": 90, "magnetic_order": "none"}, "notes_on_the_results": {"notes": ["Within 1.5 eV of the Fermi level the density of states, per eV and atom and averaged over about 0.1 eV, is highest (0.86) at the lower end of that range. Within 1.5 eV of the Fermi level it is lowest (0.15) at +0.95 eV."]}, "run_times": {"this_property": ["Our DFT code, r²SCAN single point with density of states, 2 runs (9 atoms, 256 k-points, 1,575-point k-mesh for the density of states): 12 to 13 s each on 16 vCPUs (AMD EPYC).", "Of these, the runs added for the analysis of the shells (methods run: r²SCAN) used 3.5 vCPU-minutes.", "Of these, the runs added for the analysis of the Fermi level (methods run: r²SCAN) used 3.2 vCPU-minutes.", "A calculation may also rest on runs that weren't added for it."]}}